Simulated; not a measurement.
{"material": "amorphous Al₉₀La₁₀", "nominal_atomic_percent": {"Al": 90.0, "La": 10.0}, "how_its_cells_were_made": "The learned potential PET-MAD-S 1.6 cooled 6 melts of about 100 atoms (starting temperature 1400 to 1700 K) at 16 to 18 K/ps, with its pressure corrected to DFT's, to 45% of their starting temperature, and then to 300 K in a few ps. VASP, in r²SCAN at one k-point, without spin, then relaxed each glass's atoms and volume at 0 K. So fast a quench leaves more disorder than a real glass has, and the composition may really crystallise or unmix.", "cell": "Number 2 of 6. One cell's values scatter about the glass's.", "atoms_in_the_cell": {"Al": 90, "La": 10}, "structure": {"method": "A learned potential's quench, relaxed in r²SCAN by VASP.", "cubic_cell_side_angstrom": 12.395, "positions_angstrom": {"Al": [[3.29, 7.04, 10.49], [11.87, 0.26, 11.14], [11.81, 5.59, 6.62], [2.24, 11.75, 11.08], [0.42, 11.86, 1.21], [1.42, 1.6, 0.1], [4.49, 9.67, 5.45], [1.1, 3.95, 7.83], [6.5, 11.76, 8.73], [8.35, 4.26, 4.34], [5.36, 1.49, 6.93], [9.26, 3.51, 8.79], [9.22, 8.97, 5.32], [3.57, 1.72, 11.03], [9.23, 5.33, 6.76], [6.74, 8.82, 4.21], [0.13, 7.76, 2.63], [3.42, 5.49, 8.31], [11.19, 1.41, 2.72], [8.59, 2.07, 1.41], [4.97, 9.25, 9.98], [0.47, 12.26, 6.6], [0.47, 9.77, 11.75], [2.02, 8.57, 4.4], [11.04, 10.14, 7.05], [3.45, 2.58, 3.59], [7.41, 10.41, 10.86], [1.11, 1.08, 3.88], [1.96, 7.31, 0.52], [3.61, 8.2, 7.72], [11.75, 7.87, 5.28], [6.0, 6.68, 2.66], [8.69, 0.38, 3.51], [4.49, 0.31, 4.74], [12.11, 5.43, 3.91], [10.07, 12.07, 1.05], [3.38, 9.53, 12.13], [8.14, 1.26, 7.65], [7.21, 4.03, 10.93], [1.94, 6.4, 6.05], [10.86, 0.53, 8.37], [6.18, 11.23, 3.26], [0.1, 7.17, 11.15], [1.36, 1.39, 9.29], [11.51, 2.75, 9.9], [3.68, 4.13, 5.95], [12.01, 5.58, 1.07], [7.26, 1.99, 5.21], [2.31, 11.2, 4.8], [1.29, 3.69, 4.99], [6.56, 11.46, 6.03], [11.19, 2.5, 0.24], [3.55, 2.75, 8.49], [2.08, 9.26, 9.65], [1.07, 6.81, 8.6], [5.16, 11.86, 11.15], [7.21, 12.08, 0.92], [6.14, 1.66, 2.77], [6.71, 4.14, 1.54], [11.25, 5.41, 9.39], [8.44, 8.87, 0.29], [10.21, 10.52, 11.17], [8.56, 6.02, 9.45], [4.74, 6.75, 5.65], [9.18, 11.73, 5.97], [9.27, 4.39, 0.21], [1.24, 9.47, 6.88], [6.0, 6.68, 10.21], [9.03, 10.94, 8.7], [5.98, 1.95, 0.0], [2.48, 1.66, 6.23], [0.43, 11.21, 9.06], [10.95, 9.37, 1.11], [3.81, 3.28, 0.95], [9.03, 8.51, 9.94], [4.55, 5.93, 0.27], [10.17, 7.62, 7.61], [7.39, 6.5, 5.19], [5.7, 4.27, 4.17], [11.64, 8.88, 9.38], [1.77, 9.7, 1.92], [8.64, 10.19, 2.68], [0.9, 3.34, 2.18], [4.29, 8.96, 2.75], [5.9, 9.75, 0.67], [9.99, 6.8, 11.81], [5.85, 1.83, 9.61], [7.33, 6.4, 0.17], [10.34, 3.85, 2.63], [4.61, 4.29, 10.47]], "La": [[6.4, 4.4, 7.63], [1.54, 4.42, 11.12], [6.89, 8.55, 7.56], [11.57, 10.83, 3.89], [10.72, 2.56, 5.73], [3.72, 12.26, 1.61], [9.43, 6.96, 2.66], [8.74, 1.07, 10.8], [3.49, 11.57, 7.95], [2.94, 5.73, 3.06]]}}, "density": {"method": "The volume that VASP's r²SCAN gave after the learned potential's quench.", "known_error": "Against 31 measured amorphous metals it was 3% high on average, and its root-mean-square error in a change was 9%.", "g_per_cm3": 3.33}, "resistivity": {"method": "Calculated by the Kubo–Greenwood formula, in r²SCAN without spin, by our plane-wave PAW DFT code, at 500 eV on a shifted 3×3×3 mesh. The formula's delta function is broadened to a half-width of 0.1 eV at 1/e of its height. The conductivity is averaged over the axes. The structure is VASP's relaxed one, with no thermal motion, so the temperature enters only by the Fermi function. Spin–orbit coupling, localisation beyond the cell, and a real sample's impurities, voids and surfaces are left out.", "known_error": "It narrowly missed our bar on 93 measured amorphous metals with under 40% of Mn, Fe and Co. It was about 10% low on average, and the root-mean-square error of the logarithm was 26% (32% among films), against 53% for one constant. By a split made afterwards, the 71 that are based on transition metals give 21% against 28%, with 83% of clearly different pairs in the right order, where our bar is 85%. All ten that measure over 300 µΩ cm came out at 0.4 to 0.7 of that. Only one of the 93 held nitrogen, and none was a boride or phosphide of an early transition metal.", "cautions": ["Some of these results are doubtful; see the notes after them."], "at_300_k_microohm_cm": 60.5, "at_other_broadenings_microohm_cm": {"0.05 eV": 61.3, "0.2 eV": 61.3, "0.4 eV": 62.7}, "notes_on_the_results": {"cautions": ["Among the 16 checked alloys that were calculated at under 100 µΩ cm, one constant did nearly as well as this method (27% against 24%), and so good a conductor can need a larger cell."]}}, "density_of_states": {"method": "Our sums over the same levels, in r²SCAN without spin, by our plane-wave PAW DFT code, each broadened by exp(−x²/s²) with s = 0.15 eV, and counting both spins.", "known_error": "It wasn't checked against measurements. A measured Sommerfeld coefficient is larger than the bare one, by the electrons' coupling to vibrations and spins.", "at_the_fermi_level_per_ev_and_atom": 0.41}, "run_times": ["r²SCAN ground state and Kubo–Greenwood sums in our DFT code (100 atoms): 121 s on 16 vCPUs (AMD EPYC)."]}